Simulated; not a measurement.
{"formula": "LiBa2NpS6", "space_group": "C2/m", "property": "band gap", "method": {"name": "HSE06, without phonons or spin–orbit coupling", "program": "dft", "known_error": "In our tests HSE06 left no gap in two magnets that are measured to have one of about 1 eV or more."}, "notes": ["The calculation keeps the crystal's symmetry, so it could miss a gap that needs orbitals or charges to order, or atoms to pair.", "The remaining notes are on the crystal's structure and ground state.", "A partly filled 5f shell has several states in r²SCAN, and a calculation can end in one that is up to 0.1 eV per atom above the lowest, with another gap and another ranking of the magnetic orders.", "The ground state's moments on neptunium are the spins alone, without the orbital moments that spin–orbit coupling brings. The real moments on neptunium, and their order, may be quite different, or they may vanish.", "r²SCAN puts the filled 5f levels of neptunium too high and the empty ones too low, which can close a gap."], "caution": "The crystal's structure or ground state is in some doubt; see the notes after the results.", "structure": {"cell": {"a": 12.152, "b": 6.951, "c": 7.072, "beta": 125.46}, "sites": [["Li", "2a", 0, 0, 0], ["Ba", "4i", 0.2523, 0, 0.7521], ["Np", "2d", 0, 0.5, 0.5], ["S", "4i", 0.2484, 0, 0.2829], ["S", "8j", 0.0173, 0.2475, 0.7683]], "relaxed_in": "r²SCAN+rVV10", "starting_structure": "a calculated one from the Alexandria database"}, "values": {"band_gap_eV": 0.0}, "ground_state": {"method": "r²SCAN+rVV10", "program": "dft", "energy_above_hull_meV_per_atom": 145, "band_gap_eV": 0.0, "band_gap_with_spin_orbit_eV": 0.0, "magnetic_order": "antiferromagnetic"}, "notes_on_the_results": {"notes": ["HSE06's result is from a start with a U on the d or f orbitals (but none in the result), which ends 54 meV per atom below the usual start, with no atom moved.", "The remaining notes are on the crystal's structure and ground state.", "The crystal's relaxation began in space group P2_1/c with 20 atoms in the primitive cell, and ended within 0.03 Å of the higher symmetry of space group C2/m.", "Only some starts reach its moments, and DFT often gives such a metal moments that the real one lacks, so this one's may not be real."]}, "run_times": {"this_property": ["HSE06 single point with band energies, 2 runs (40 atoms, 8 k-points, bands at 8 k-points, spin-polarised): 19 to 25 min each on 32 vCPUs (Intel Xeon).", "PBEsol+U single point, 4 runs (40 atoms, 4 k-points, spin-polarised): 38 to 59 s each on 4 vCPUs, summing to 3.5 min.", "PBEsol+U search for the lowest filling of the orbitals (40 atoms, 4 k-points, spin-polarised, light settings): 52 s on 4 vCPUs (AMD EPYC).", "HSE06 single point (40 atoms, 8 k-points, spin-polarised): 8.9 min on 32 vCPUs (Intel Xeon).", "Together these used 29 vCPU-hours."]}}